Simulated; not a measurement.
{"material": "amorphous Si₉₀Ca₁₀ oxide", "family": "silicate glasses and oxynitrides", "design": {"base": "Si", "second": "Ca", "second_percent": 10, "third": null, "third_percent": 0, "fourth": null, "fourth_percent": 0, "nitrogen": 0}, "nominal_atomic_percent": {"Ca": 3.45, "O": 65.52, "Si": 31.03}, "method": "One cell of this glass, which learned potentials quenched from the melt and DFT then relaxed. One cell's values scatter about the glass's. Springs kept the hot anions from pairing. So fast a quench leaves more disorder than a real glass has, and the composition may really crystallise or unmix. VASP then calculated the cells in r²SCAN+rVV10 at one k-point, without spin. A cell counts as relaxed if no force is over 0.15 eV/Å. A learned potential proposes how the ions follow a strain or a field, and directions in which it slides are pinned. That can leave one cell's modulus a fifth too high. The moduli are Voigt's averages, an upper bound. Neighbours are counted within 1.32 times the cation's usual distance to its three nearest anions, and their means are over the cations. The mean bond length averages each kind of bond's median. The formation energy is from the elements' crystals and molecules, whose runs had their own cutoff and k-meshes, with no correction. The electrons' responses are plain r²SCAN's. The spectrum is of independent electrons on a finer mesh, with the empty bands raised by HSE06's shift. Tauc's line is fitted where α is 30,000 to 200,000 per cm, and no gap is given where it ends well below the cells' lowest transitions. The index is at 633 nm, from ε∞ in a finite field, with that spectrum's dispersion.", "check_against_measurements": {"summary": "Against measurements on dense films and bulk glasses of oxides and oxynitrides, this method's mean error, and its root-mean-square error in a change, were: density 1% low and 5% (45 cases); Young's modulus 18% low and 21% (29 cases); index 1% high and 3% (34 cases); dielectric constant κ 3% low and 37% (76 cases); Tauc gap 13% low and 23% (31 cases, and 1 with no value). Over amorphous materials of all sorts, they were 1% high and 2% for 50 bond lengths, and 1% high and 13% for 53 coordination numbers. No formation energy or thermal conductivity was compared.", "properties": {"density": {"bar": "met", "least_change_taken_as_resolved": "12%"}, "Young's modulus": {"bar": "missed, with an error in a change of 21% (23% among films), against a bar of 11% and 64% for predicting no change", "least_change_taken_as_resolved": "26%"}, "refractive index": {"bar": "missed, with an error in a change of 4.1% among films, against a bar of 3.5% and 19% for predicting no change", "least_change_taken_as_resolved": "7%"}, "dielectric constant κ": {"bar": "missed, with an error in a change of 37% (45% among films), against a bar of 15% and 90% for predicting no change", "least_change_taken_as_resolved": "45%"}, "Tauc gap": {"bar": "missed, with an error in a change of 23%, against a bar of 9% and 39% for predicting no change", "least_change_taken_as_resolved": "26%"}, "mean bond length": {"bar": "missed, with an error in a change of 2.7% among films, against a bar of 2% and 22% for predicting no change", "least_change_taken_as_resolved": "4%"}, "mean coordination number": {"bar": "missed, with an error in a change of 13% (15% among films), against a bar of 10% and 69% for predicting no change", "least_change_taken_as_resolved": "17%"}}}, "atoms_in_the_cell": {"Ca": 3, "O": 65, "Si": 31}, "density_g_per_cm3": 2.481, "youngs_modulus_gpa": 77.732, "mean_coordination": 4.206, "mean_bond_length_angstrom": 1.731, "formation_energy_ev_per_atom": -3.006, "static_dielectric_constant": 5.046, "refractive_index": 1.525, "tauc_gap_ev": 7.087, "bulk_modulus_gpa": 47.135, "shear_modulus_gpa": 31.724, "electronic_dielectric_constant": 2.299, "hse06_gap_between_levels_at_gamma_ev": 5.878, "failures": [], "structure_from_the_learned_potential": {"cubic_cell_side_angstrom": 11.141, "positions_angstrom": {"Ca": [[6.248, 10.063, 0.252], [5.64, 9.924, 3.72], [3.079, 2.176, 4.137]], "O": [[5.414, 3.196, 2.668], [0.747, 10.064, 3.496], [2.171, 1.817, 7.838], [4.899, 7.457, 3.402], [8.466, 2.426, 8.98], [8.39, 0.712, 0.01], [6.896, 1.232, 1.985], [6.536, 6.709, 8.179], [4.868, 8.682, 1.064], [6.415, 1.579, 7.452], [5.545, 7.656, 5.917], [3.994, 4.846, 10.496], [6.955, 9.209, 7.794], [4.423, 10.818, 9.708], [9.124, 7.768, 1.466], [11.079, 8.234, 10.59], [5.68, 5.259, 4.486], [5.406, 4.391, 8.345], [4.551, 8.546, 8.28], [0.717, 1.484, 1.402], [2.42, 9.086, 9.832], [0.487, 4.594, 7.43], [9.421, 9.229, 3.768], [10.845, 3.813, 1.946], [1.588, 10.196, 1.037], [0.551, 7.912, 1.953], [7.861, 4.855, 9.465], [10.257, 3.749, 10.445], [4.141, 0.866, 6.288], [2.34, 0.996, 10.606], [0.4, 2.106, 3.899], [7.606, 3.636, 4.283], [9.386, 1.732, 2.293], [2.672, 4.125, 8.371], [7.296, 9.571, 2.199], [6.423, 0.129, 5.205], [9.558, 8.84, 7.712], [2.83, 4.271, 3.477], [3.317, 6.468, 1.306], [7.529, 4.649, 6.815], [0.842, 7.935, 8.121], [8.616, 0.128, 7.821], [5.372, 2.691, 5.207], [0.223, 2.397, 6.551], [2.868, 8.689, 2.761], [2.721, 10.368, 7.648], [8.578, 9.733, 9.935], [10.952, 0.095, 10.446], [7.988, 3.18, 0.399], [8.612, 2.313, 6.325], [1.994, 6.602, 10.147], [0.919, 5.597, 4.999], [3.399, 6.186, 5.317], [4.481, 0.712, 3.054], [10.229, 6.63, 6.627], [4.329, 2.381, 9.489], [1.77, 0.618, 5.515], [10.571, 5.947, 0.511], [9.774, 4.465, 5.375], [9.761, 10.125, 1.275], [1.608, 4.477, 0.346], [2.446, 3.645, 5.883], [4.822, 1.28, 0.575], [0.102, 8.872, 5.727], [10.348, 0.155, 5.21]], "Si": [[1.102, 0.387, 0.291], [9.502, 10.694, 10.925], [4.055, 3.945, 9.132], [10.598, 7.491, 0.843], [8.822, 9.174, 2.254], [8.377, 3.79, 5.713], [10.901, 2.288, 2.425], [5.88, 8.008, 7.5], [3.923, 1.13, 10.367], [3.544, 9.684, 8.851], [10.695, 9.843, 4.566], [10.787, 8.065, 7.046], [2.675, 0.642, 6.888], [2.403, 4.947, 4.831], [1.431, 9.223, 2.31], [6.838, 5.117, 8.208], [0.283, 1.359, 5.367], [8.025, 1.617, 7.654], [10.951, 5.271, 6.132], [1.598, 3.336, 7.295], [1.272, 7.947, 9.674], [4.857, 6.61, 4.802], [5.997, 3.725, 4.12], [5.692, 1.258, 6.01], [8.402, 9.753, 8.275], [5.334, 1.649, 2.102], [11.14, 4.463, 0.495], [8.191, 1.795, 1.217], [2.747, 5.608, 0.044], [8.664, 3.583, 10.089], [4.006, 7.763, 2.016]]}}, "structure_relaxed_by_dft": {"cubic_cell_side_angstrom": 11.077, "positions_angstrom": {"Ca": [[6.211, 9.999, 0.194], [5.598, 9.877, 3.717], [3.006, 2.181, 4.057]], "O": [[5.333, 3.188, 2.641], [0.704, 10.006, 3.479], [2.27, 1.811, 7.755], [4.911, 7.436, 3.352], [8.387, 2.418, 8.941], [8.306, 0.709, 0.039], [6.856, 1.246, 2.047], [6.544, 6.696, 8.112], [4.8, 8.644, 0.991], [6.368, 1.551, 7.403], [5.531, 7.653, 5.863], [4.013, 4.843, 10.436], [6.874, 9.211, 7.767], [4.394, 10.754, 9.607], [9.046, 7.699, 1.479], [10.983, 8.205, 10.532], [5.662, 5.241, 4.463], [5.414, 4.383, 8.271], [4.495, 8.451, 8.233], [0.761, 1.499, 1.446], [2.381, 9.036, 9.788], [0.497, 4.574, 7.372], [9.309, 9.162, 3.778], [10.782, 3.817, 1.965], [1.583, 10.141, 1.04], [0.549, 7.847, 1.945], [7.863, 4.861, 9.411], [10.22, 3.67, 10.398], [4.157, 0.73, 6.179], [2.334, 1.013, 10.543], [0.377, 2.129, 3.933], [7.555, 3.588, 4.228], [9.346, 1.714, 2.297], [2.682, 4.118, 8.323], [7.208, 9.518, 2.163], [6.484, 0.158, 5.124], [9.467, 8.756, 7.691], [2.807, 4.28, 3.42], [3.291, 6.42, 1.328], [7.528, 4.634, 6.75], [0.823, 7.842, 8.07], [8.596, 0.131, 7.801], [5.316, 2.677, 5.183], [0.235, 2.345, 6.6], [2.86, 8.651, 2.771], [2.673, 10.268, 7.579], [8.506, 9.673, 9.908], [10.876, 0.135, 10.414], [7.932, 3.183, 0.424], [8.576, 2.284, 6.278], [1.963, 6.55, 10.112], [0.914, 5.619, 4.954], [3.388, 6.186, 5.27], [4.418, 0.701, 3.044], [10.112, 6.568, 6.578], [4.357, 2.385, 9.448], [1.754, 0.604, 5.463], [10.513, 5.901, 0.472], [9.755, 4.394, 5.289], [9.694, 10.062, 1.3], [1.627, 4.408, 0.347], [2.426, 3.643, 5.818], [4.827, 1.221, 0.564], [0.081, 8.81, 5.707], [10.253, 0.155, 5.208]], "Si": [[1.105, 0.406, 0.308], [9.434, 10.639, 10.89], [4.074, 3.941, 9.074], [10.517, 7.438, 0.842], [8.73, 9.108, 2.255], [8.345, 3.753, 5.645], [10.846, 2.293, 2.446], [5.846, 7.979, 7.453], [3.917, 1.122, 10.292], [3.501, 9.605, 8.791], [10.594, 9.781, 4.555], [10.692, 7.991, 7.013], [2.692, 0.602, 6.809], [2.389, 4.956, 4.778], [1.415, 9.165, 2.309], [6.847, 5.107, 8.145], [0.263, 1.344, 5.381], [7.979, 1.604, 7.612], [10.885, 5.242, 6.075], [1.619, 3.318, 7.253], [1.24, 7.889, 9.625], [4.85, 6.601, 4.755], [5.944, 3.704, 4.085], [5.683, 1.232, 5.941], [8.339, 9.7, 8.251], [5.288, 1.628, 2.096], [0.016, 4.422, 0.496], [8.131, 1.796, 1.246], [2.746, 5.565, 0.057], [8.62, 3.566, 10.048], [3.984, 7.734, 1.988]]}}, "run_times": ["melt and quench on the learned potential PET-MAD-S 1.6 (with VASP's single points, to correct its pressure), 6 runs (99 to 101 atoms): 4,121 to 7,444 s each on 4 vCPUs (AMD EPYC).", "r²SCAN+rVV10 relaxation in VASP, 6 runs (99 to 101 atoms): 360 to 2,200 s each on 16 vCPUs (AMD EPYC, Intel Xeon).", "r²SCAN response to a field in VASP, 4 runs (99 to 101 atoms): 1,130 to 4,479 s each on 16 vCPUs (AMD EPYC).", "r²SCAN response to a field in VASP (again, by damped steps, as the Born charges had missed their sum rule) (99 atoms): 1,224 s on 16 vCPUs (Intel Xeon).", "r²SCAN+rVV10 force constants in VASP, 4 runs (99 to 101 atoms): 566 to 711 s each on 16 vCPUs (AMD EPYC, Intel Xeon).", "r²SCAN+rVV10 elastic constants in VASP, 6 runs (99 to 101 atoms): 735 to 1,186 s each on 16 vCPUs (AMD EPYC, Intel Xeon).", "HSE06 levels in VASP, 4 runs (99 to 101 atoms): 142 to 227 s each on 16 vCPUs (AMD EPYC, Intel Xeon).", "r²SCAN optical spectrum in VASP, 4 runs (99 to 101 atoms): 424 to 1,282 s each on 16 vCPUs (AMD EPYC, Intel Xeon)."]}